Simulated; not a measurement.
{"formula": "LaYAgIn", "space_group": "F-43m", "property": "orbital make-up of the electronic states", "method": {"name": "r²SCAN, with Löwdin's projections of the states", "program": "our DFT code", "known_error": "In our tests on 61 crystals, our DFT code and VASP agreed within 0.05 eV on a centre and 1 point on a share nine times in ten, but another choice of orbitals often changes a share by 10 to 60% of itself, and typically moves a centre by 0.1 eV, or by 0.3 for an early metal's d and 0.7 for a metal's p."}, "notes": ["Our DFT code projects the states on free atoms' orbitals, made orthogonal by Löwdin's method, and our own script averages over energy, so counts and shares are approximate.", "A shell's centre is the mean energy of the middle 80% of its filled states, over all its element's atoms, and its marks are the means around their 10% and 90% points. Its count includes its share of the bonds, so a formally empty shell has one too.", "Energies are from the Fermi level, and states are counted down to −12 eV, or −17 for La 5d, Y 4d, In 5s and In 5p. A shell may have gaps between its marks, so its centre is a mean and needn't be a level. Weight in a distant band can pull a mark far out, and the centre too.", "Densities of states are of both spins, and are converged to about 5%, except beside narrow peaks and in dips. Those at the Fermi level are averaged over about 0.1 eV, so beside a steep edge they take in its tail.", "The rest of the states lies in shells that aren't named, such as most elements' outer s, or in no orbital, as between the atoms. Most metals' empty p shells aren't projected on, so their neighbours' counts and shares take in part of that weight.", "The d shells of La and Y are wide enough to take in part of the neighbours' states, so their weight in the filled states and at the Fermi level can be too high.", "The f shell of La is empty in the free atom, so its count is mixed in from other states, and its weight in the filled states and at the Fermi level depends much on the projection.", "These states are calculated without spin–orbit coupling, which would split In 5p."], "structure": {"cell": {"a": 7.629}, "sites": [["La", "4a", 0, 0, 0], ["Y", "4b", 0.5, 0.5, 0.5], ["Ag", "4c", 0.25, 0.25, 0.25], ["In", "4d", 0.75, 0.75, 0.75]], "relaxed_in": "r²SCAN", "starting_structure": "a calculated one from the Alexandria database"}, "values": {"filled_shells": {"La 5d": {"electrons_per_atom": 2.3, "centre_eV": -2.0, "lower_mark_eV": -5.2, "upper_mark_eV": -0.4}, "La 4f": {"electrons_per_atom": 0.1, "centre_eV": -1.29, "lower_mark_eV": -4.6, "upper_mark_eV": -0.3}, "Y 4d": {"electrons_per_atom": 1.8, "centre_eV": -1.84, "lower_mark_eV": -5.0, "upper_mark_eV": -0.3}, "Ag 4d": {"electrons_per_atom": 9.8, "centre_eV": -4.97, "lower_mark_eV": -5.1, "upper_mark_eV": -4.7}, "In 5s": {"electrons_per_atom": 1.2, "centre_eV": -5.58, "lower_mark_eV": -6.3, "upper_mark_eV": -3.5}, "In 5p": {"electrons_per_atom": 2.5, "centre_eV": -1.54, "lower_mark_eV": -3.7, "upper_mark_eV": -0.5}}, "states_at_the_fermi_level_per_eV_per_atom": 0.77, "mean_states_per_eV_per_atom_in_ranges_from_the_fermi_level": {"−1.5 to 0 eV": 0.68, "−0.3 to 0 eV": 0.39, "0 to 0.3 eV": 1.21, "0 to 1.5 eV": 1.2}, "shares_at_the_fermi_level_percent": {"La 5d": 41, "Y 4d": 41, "In 5p": 5, "Ag 4d": 3, "La 4f": 2, "In 5s": 1, "the rest": 7}, "states_at_the_fermi_level_per_eV_per_atom_of_its_element": {"La 5d": 1.27, "La 4f": 0.072, "Y 4d": 1.25, "Ag 4d": 0.094, "In 5s": 0.028, "In 5p": 0.15}}, "ground_state": {"method": "r²SCAN", "program": "our DFT code", "energy_above_hull_meV_per_atom": 34, "magnetic_order": "none"}, "notes_on_the_results": {"notes": ["Within 1.5 eV of the Fermi level the density of states, per eV and atom and averaged over about 0.1 eV, is highest (2.30) at +1.45 eV. Within 1.5 eV of the Fermi level it is lowest (0.31) at +0.60 eV."]}, "run_times": {"this_property": ["Our DFT code, r²SCAN single point with density of states (4 atoms, 8×8×8 k-mesh, 15×15×15 k-mesh for the density of states, spin-polarised): 39 s on 4 vCPUs (AMD EPYC)."]}}